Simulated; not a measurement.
{"material": "ZrZn₂ on CdTe(001)", "family": "metallic compounds on III–V and II–VI semiconductors", "design": {"semiconductor": "CdTe", "face": "(001)", "contact": "ZrZn2"}, "name": "ZrZn₂ on CdTe(001)", "semiconductor": "CdTe", "semiconductor_face": "(001)", "contact": "ZrZn2", "contact_structure": "relaxed from COD 1540924", "contact_space_group": "Fd-3m", "spin": "none, so any magnetic order is left out", "terminating_element": null, "segregated_element": null, "method": "Periodic cells of alternating semiconductor and contact, each with two interfaces and its own orientation of the contact, which takes the strain. The learned potential PET-MAD chose each cell's endings and arrangement. Our DFT code then relaxed all but the semiconductor's middle in r²SCAN (PAW, 480 eV). A barrier joins r²SCAN's Fermi level to the bulk's HSE06 band edges through the electrostatic potential in that middle, with spin–orbit coupling in the valence edge. It and the interface energy are means of the cell's two interfaces. The interface energy is against the bulk semiconductor and the strained contact, whose strain energy is the learned potential's, at the chemical potentials given, which are in the middle of any range that is left free, and against the pure element for any added atoms. That with no reservoir has each cell at the potentials that favour it least, of those that the two crystals allow. A relaxation has settled once its forces are under 0.12 eV/Å and the next step promises under 0.03 eV, or once they are under 0.35 eV/Å and two steps have gained under 0.03 eV.", "check_against_measurements": {"summary": "This method failed its comparison with measurements on such contacts. Against 47 published barriers of cleanly laid contacts on III–V crystals, nearly all pure metals and two on an antimony-covered face, it was 0.30 eV off (root mean square), and 0.19 eV too low on average. The difference between two contacts on one crystal was 0.22 eV off, which is worse than the 0.17 eV of predicting none, though the difference between two semiconductors under one metal did beat that. These compounds, the ordered alloys and interface energies are unchecked. So these values are this method's, and aren't known to be a real contact's.", "properties": {}}, "notes": ["with one cell, the barrier is that of the arrangement found, and another search could give a different one", "every interface is clean and at 0 K; the search lets the outer 3 to 4 Å of each crystal mix, which for a reactive metal can take up most or all of the contact, as that may be only 11 Å thick", "the search is short and can miss the lowest arrangement, and the barriers have no image lowering or band bending", "the k-mesh is shifted to leave out the zone's centre, so states at a band's very edge aren't sampled; a negative barrier means that the Fermi level lies in the band, and its size is rough", "VASP supplied the band edges' small steps from the k-mesh to the true extrema, and the spin–orbit shift", "the comparison with measurements above has no II–VI crystal; in a separate one, electron barriers on ZnS, ZnTe and CdTe were nearly 0.4 eV too low"], "caution": "Some of these results are doubtful; see the notes after them.", "electron_barrier_eV": 0.21, "hole_barrier_eV": 1.04, "hse06_band_gap_eV": 1.24, "interface_energy_J_per_m2": 0.36, "interface_energy_with_no_reservoir_J_per_m2": 0.84, "values_are": "means over the cells", "cells_without_a_result": 0, "barrier_standard_error_eV": 0.14, "barrier_standard_error_is": "from the difference between a cell's two interfaces", "chemical_potentials_against_the_elements_eV": {"Cd": -0.57, "Te": -0.57, "Zr": -0.5, "Zn": -0.25}, "cells": [{"contact_face": "(100)", "contact_strains_percent": [-0.1, -0.1], "area_angstrom2": 107.6, "formula": "Cd35Te41Zn56Zr34", "electron_barrier_eV": 0.21, "hole_barrier_eV": 1.04, "interface_energy_J_per_m2": 0.36, "rough_electron_barriers_at_the_semiconductors_upper_and_lower_faces_from_the_field_in_its_middle_eV": [0.35, 0.07], "k_mesh": [4, 4, 1], "largest_force_eV_per_angstrom": 0.098, "relaxation_settled": true, "thickest_mixed_layer_angstrom": 0.2, "contact_atoms": 90, "contact_atoms_over_3.6_angstrom_from_the_semiconductors": 57, "structure_from_the_learned_potential": {"lattice_angstrom": [[4.639, 9.278, 0.0], [-9.278, 4.639, 0.0], [1.357, -3.853, 38.251]], "species": ["Zn", "Zn", "Zn", "Zn", "Zn", "Zn", "Zn", "Zn", "Zr", "Zr", "Zr", "Zr", "Zn", "Zn", "Zn", "Zn", "Zn", "Zn", "Zn", "Zn", "Zr", "Zr", "Zr", "Zr", "Te", "Te", "Te", "Te", "Zr", "Te", "Cd", "Te", "Cd", "Cd", "Cd", "Cd", "Te", "Te", "Te", "Te", "Te", "Cd", "Cd", "Cd", "Cd", "Cd", "Te", "Te", "Te", "Te", "Te", "Cd", "Cd", "Cd", "Cd", "Cd", "Te", "Te", "Te", "Te", "Te", "Cd", "Cd", "Cd", "Cd", "Cd", "Te", "Te", "Te", "Te", "Te", "Cd", "Cd", "Cd", "Cd", "Cd", "Te", "Te", "Te", "Te", "Te", "Cd", "Cd", "Cd", "Cd", "Cd", "Te", "Te", "Te", "Te", "Te", "Cd", "Cd", "Cd", "Cd", "Te", "Te", "Zr", "Te", "Te", "Cd", "Te", "Zr", "Zr", "Zr", "Zr", "Zn", "Zn", "Zn", "Zn", "Zn", "Zn", "Zn", "Zn", "Zr", "Zr", "Zr", "Zr", "Zn", "Zn", "Zn", "Zn", "Zn", "Zn", "Zn", "Zn", "Zr", "Zr", "Zr", "Zr", "Zn", "Zn", "Zn", "Zn", "Zn", "Zn", "Zn", "Zn", "Zr", "Zr", "Zr", "Zr", "Zn", "Zn", "Zn", "Zn", "Zn", "Zn", "Zn", "Zn", "Zr", "Zr", "Zr", "Zr", "Zn", "Zn", "Zn", "Zn", "Zn", "Zn", "Zn", "Zn", "Zr", "Zr", "Zr", "Zr"], "cartesian_positions_angstrom": [[-3.496, 8.835, -15.703], [-5.844, 10.008, -15.698], [1.156, 6.51, -15.628], [-1.229, 7.677, -15.617], [-8.171, 5.348, -15.607], [-5.827, 4.164, -15.614], [-1.172, 1.875, -15.573], [-3.518, 3.06, -15.581], [1.149, 3.599, -14.694], [-3.535, 5.927, -14.726], [-1.232, 10.618, -14.65], [3.492, 8.266, -14.629], [-4.105, 10.576, -14.039], [-5.262, 8.233, -13.977], [1.66, 10.521, -13.906], [-6.37, 5.972, -13.927], [0.534, 8.265, -13.905], [-2.976, 12.829, -13.938], [-1.697, 3.714, -13.865], [-0.569, 5.951, -13.777], [-2.508, 8.362, -12.927], [2.443, 5.888, -12.921], [0.022, 1.258, -12.771], [-4.713, 3.583, -12.779], [-3.455, 6.029, -11.754], [1.404, 3.615, -11.65], [3.008, 8.351, -11.6], [-1.02, 10.337, -11.573], [-3.74, 11.465, -11.551], [-2.216, 2.675, -11.453], [-0.007, 7.318, -11.306], [-6.974, 4.706, -11.158], [-4.932, 8.692, -10.961], [-0.577, 4.408, -9.656], [-4.64, 13.809, -9.17], [-4.84, 4.75, -9.026], [-0.037, 6.904, -8.426], [-4.478, 11.206, -8.375], [-4.68, 7.335, -8.209], [0.01, 11.451, -8.226], [-0.045, 2.259, -7.883], [2.356, 6.92, -6.679], [-2.518, 2.326, -6.44], [-2.304, 6.987, -6.593], [-2.252, 11.588, -6.556], [-6.848, 6.968, -6.458], [2.32, 9.278, -4.92], [-2.32, 4.639, -4.92], [-2.32, 9.278, -4.92], [-6.959, 4.639, -4.92], [-6.959, 9.278, -4.92], [-4.639, 9.278, -3.28], [0.0, 0.0, -3.28], [0.0, 4.639, -3.28], [0.0, 9.278, -3.28], [-4.639, 4.639, -3.28], [-4.639, 11.598, -1.64], [0.0, 2.32, -1.64], [0.0, 6.959, -1.64], [0.0, 11.598, -1.64], [-4.639, 6.959, -1.64], [-2.32, 6.959, 0.0], [-2.32, 11.598, 0.0], [-6.959, 6.959, 0.0], [2.32, 6.959, 0.0], [-2.32, 2.32, 0.0], [-2.32, 9.278, 1.64], [-6.959, 4.639, 1.64], [-6.959, 9.278, 1.64], [2.32, 9.278, 1.64], [-2.32, 4.639, 1.64], [0.0, 4.639, 3.28], [0.0, 9.278, 3.28], [-4.639, 4.639, 3.28], [-4.639, 9.278, 3.28], [0.0, 0.0, 3.28], [0.0, 6.959, 4.92], [0.0, 11.598, 4.92], [-4.639, 6.959, 4.92], [-4.639, 11.598, 4.92], [0.0, 2.32, 4.92], [-6.996, 7.078, 6.613], [2.296, 7.047, 6.562], [-2.327, 2.147, 6.584], [-2.294, 7.031, 6.488], [-2.337, 11.51, 6.525], [-1.947, 9.249, 8.125], [2.504, 9.221, 8.296], [-1.954, 4.626, 8.137], [-7.223, 4.614, 8.222], [2.072, 4.795, 8.308], [-4.575, 4.612, 8.734], [-4.541, 9.176, 8.976], [1.337, 8.948, 10.831], [-0.816, 4.364, 10.816], [-5.391, 7.097, 11.002], [-3.552, 11.098, 11.088], [-6.827, 4.465, 11.268], [-0.168, 1.142, 11.312], [-4.171, 3.016, 11.301], [1.899, 5.847, 11.321], [-1.588, 7.581, 11.531], [-1.114, 10.251, 12.55], [-3.407, 5.566, 12.551], [1.419, 3.157, 12.588], [3.699, 7.925, 12.596], [0.779, 7.864, 13.446], [-0.366, 5.531, 13.435], [1.88, 10.218, 13.522], [-1.596, 3.243, 13.533], [-5.013, 7.951, 13.598], [-3.959, 10.142, 13.605], [-2.72, 12.567, 13.705], [-6.223, 5.515, 13.716], [0.212, 0.908, 14.327], [-4.534, 3.26, 14.329], [2.446, 5.584, 14.361], [-2.131, 7.86, 14.422], [0.128, 9.616, 15.268], [-2.165, 5.005, 15.273], [-2.159, 10.768, 15.322], [0.181, 3.801, 15.296], [-4.458, 6.142, 15.322], [-4.494, 11.941, 15.33], [-6.793, 7.314, 15.332], [2.498, 8.466, 15.311], [-4.487, 9.051, 16.219], [0.173, 6.721, 16.177], [-6.802, 4.4, 16.362], [-2.16, 2.078, 16.187], [-3.892, 4.39, 17.122], [0.737, 2.078, 17.142], [-1.575, 9.046, 17.134], [3.06, 6.724, 17.135], [-0.412, 11.357, 17.129], [4.219, 9.046, 17.149], [-2.735, 6.715, 17.132], [1.902, 4.403, 17.132], [-3.327, 11.354, 18.068], [1.322, 9.042, 18.028], [-5.636, 6.732, 18.058], [-0.994, 4.396, 18.017], [-5.632, 3.812, 18.988], [-1.0, 1.498, 18.972], [-3.327, 8.469, 18.948], [1.325, 6.144, 18.958], [-3.311, 2.653, 18.953], [-7.972, 4.985, 19.01], [-0.981, 7.295, 18.936], [-5.64, 9.627, 18.974], [-3.312, 5.552, 19.863], [1.315, 3.246, 19.896], [-0.986, 10.201, 19.89], [3.636, 7.888, 19.908], [1.904, 10.19, 20.805], [-2.745, 12.514, 20.823], [-0.396, 5.561, 20.782], [-5.066, 7.901, 20.789], [0.758, 7.879, 20.805], [-3.905, 10.211, 20.816], [-1.568, 3.234, 20.785], [-6.227, 5.564, 20.8], [-2.158, 7.888, 21.601], [2.484, 5.561, 21.727], [-4.478, 3.236, 21.677], [0.168, 0.93, 21.775]]}, "structure_relaxed_in_r2scan": {"lattice_angstrom": [[4.639, 9.278, 0.0], [-9.278, 4.639, 0.0], [1.36, -3.827, 38.301]], "species": ["Zn", "Zn", "Zn", "Zn", "Zn", "Zn", "Zn", "Zn", "Zr", "Zr", "Zr", "Zr", "Zn", "Zn", "Zn", "Zn", "Zn", "Zn", "Zn", "Zn", "Zr", "Zr", "Zr", "Zr", "Te", "Te", "Te", "Te", "Zr", "Te", "Cd", "Te", "Cd", "Cd", "Cd", "Cd", "Te", "Te", "Te", "Te", "Te", "Cd", "Cd", "Cd", "Cd", "Cd", "Te", "Te", "Te", "Te", "Te", "Cd", "Cd", "Cd", "Cd", "Cd", "Te", "Te", "Te", "Te", "Te", "Cd", "Cd", "Cd", "Cd", "Cd", "Te", "Te", "Te", "Te", "Te", "Cd", "Cd", "Cd", "Cd", "Cd", "Te", "Te", "Te", "Te", "Te", "Cd", "Cd", "Cd", "Cd", "Cd", "Te", "Te", "Te", "Te", "Te", "Cd", "Cd", "Cd", "Cd", "Te", "Te", "Zr", "Te", "Te", "Cd", "Te", "Zr", "Zr", "Zr", "Zr", "Zn", "Zn", "Zn", "Zn", "Zn", "Zn", "Zn", "Zn", "Zr", "Zr", "Zr", "Zr", "Zn", "Zn", "Zn", "Zn", "Zn", "Zn", "Zn", "Zn", "Zr", "Zr", "Zr", "Zr", "Zn", "Zn", "Zn", "Zn", "Zn", "Zn", "Zn", "Zn", "Zr", "Zr", "Zr", "Zr", "Zn", "Zn", "Zn", "Zn", "Zn", "Zn", "Zn", "Zn", "Zr", "Zr", "Zr", "Zr", "Zn", "Zn", "Zn", "Zn", "Zn", "Zn", "Zn", "Zn", "Zr", "Zr", "Zr", "Zr"], "cartesian_positions_angstrom": [[-3.498, 8.816, -15.742], [-5.844, 9.994, -15.74], [1.159, 6.482, -15.635], [-1.237, 7.66, -15.637], [-8.18, 5.318, -15.629], [-5.832, 4.137, -15.624], [-1.167, 1.843, -15.573], [-3.528, 3.037, -15.592], [1.146, 3.566, -14.679], [-3.554, 5.895, -14.728], [-1.249, 10.613, -14.633], [3.5, 8.248, -14.597], [-4.117, 10.562, -14.05], [-5.28, 8.205, -14.036], [1.654, 10.506, -13.906], [-6.395, 5.945, -13.941], [0.542, 8.252, -13.93], [-2.985, 12.819, -13.946], [-1.704, 3.679, -13.863], [-0.582, 5.94, -13.828], [-2.504, 8.362, -12.968], [2.486, 5.878, -12.931], [0.033, 1.248, -12.77], [-4.708, 3.574, -12.791], [-3.523, 6.086, -11.814], [1.466, 3.604, -11.693], [2.915, 8.373, -11.578], [-1.063, 10.332, -11.566], [-3.803, 11.501, -11.598], [-2.191, 2.748, -11.409], [-0.039, 7.321, -11.301], [-6.961, 4.706, -11.161], [-4.894, 8.79, -10.908], [-0.538, 4.466, -9.711], [-4.619, 13.784, -9.213], [-4.856, 4.733, -9.019], [-0.034, 6.925, -8.377], [-4.511, 11.209, -8.286], [-4.662, 7.324, -8.201], [0.022, 11.426, -8.22], [-0.034, 2.271, -7.93], [2.355, 6.932, -6.675], [-2.484, 2.325, -6.467], [-2.305, 6.978, -6.595], [-2.25, 11.597, -6.567], [-6.865, 6.966, -6.485], [2.32, 9.278, -4.92], [-2.32, 4.639, -4.92], [-2.32, 9.278, -4.92], [-6.959, 4.639, -4.92], [-6.959, 9.278, -4.92], [-4.639, 9.278, -3.28], [0.0, 0.0, -3.28], [0.0, 4.639, -3.28], [0.0, 9.278, -3.28], [-4.639, 4.639, -3.28], [-4.639, 11.598, -1.64], [0.0, 2.32, -1.64], [0.0, 6.959, -1.64], [0.0, 11.598, -1.64], [-4.639, 6.959, -1.64], [-2.32, 6.959, 0.0], [-2.32, 11.598, 0.0], [-6.959, 6.959, 0.0], [2.32, 6.959, 0.0], [-2.32, 2.32, 0.0], [-2.32, 9.278, 1.64], [-6.959, 4.639, 1.64], [-6.959, 9.278, 1.64], [2.32, 9.278, 1.64], [-2.32, 4.639, 1.64], [0.0, 4.639, 3.28], [0.0, 9.278, 3.28], [-4.639, 4.639, 3.28], [-4.639, 9.278, 3.28], [0.0, 0.0, 3.28], [0.0, 6.959, 4.92], [0.0, 11.598, 4.92], [-4.639, 6.959, 4.92], [-4.639, 11.598, 4.92], [0.0, 2.32, 4.92], [-6.989, 7.049, 6.615], [2.299, 7.064, 6.565], [-2.332, 2.202, 6.591], [-2.298, 7.037, 6.496], [-2.338, 11.523, 6.542], [-1.931, 9.253, 8.128], [2.553, 9.257, 8.243], [-1.983, 4.66, 8.144], [-7.246, 4.611, 8.226], [2.108, 4.784, 8.227], [-4.6, 4.665, 8.809], [-4.532, 9.19, 8.964], [1.394, 8.833, 10.788], [-0.731, 4.376, 10.804], [-5.409, 7.108, 10.992], [-3.565, 11.111, 11.089], [-6.82, 4.457, 11.311], [-0.202, 1.135, 11.371], [-4.123, 3.002, 11.322], [1.868, 5.853, 11.327], [-1.589, 7.575, 11.546], [-1.104, 10.236, 12.537], [-3.404, 5.571, 12.559], [1.432, 3.17, 12.587], [3.694, 7.888, 12.605], [0.776, 7.856, 13.455], [-0.372, 5.521, 13.451], [1.88, 10.223, 13.55], [-1.606, 3.233, 13.56], [-5.026, 7.949, 13.598], [-3.972, 10.152, 13.614], [-2.721, 12.553, 13.701], [-6.225, 5.516, 13.71], [0.226, 0.894, 14.326], [-4.557, 3.256, 14.311], [2.424, 5.584, 14.394], [-2.146, 7.869, 14.415], [0.118, 9.605, 15.273], [-2.17, 5.009, 15.274], [-2.16, 10.761, 15.331], [0.183, 3.793, 15.309], [-4.456, 6.14, 15.329], [-4.487, 11.949, 15.356], [-6.798, 7.3, 15.354], [2.499, 8.463, 15.322], [-4.5, 9.05, 16.274], [0.179, 6.71, 16.229], [-6.804, 4.399, 16.387], [-2.165, 2.078, 16.204], [-3.889, 4.383, 17.137], [0.733, 2.073, 17.163], [-1.582, 9.04, 17.14], [3.062, 6.717, 17.156], [-0.412, 11.353, 17.141], [4.217, 9.045, 17.167], [-2.738, 6.719, 17.138], [1.904, 4.397, 17.154], [-3.321, 11.348, 18.084], [1.331, 9.052, 18.029], [-5.63, 6.725, 18.077], [-0.998, 4.377, 18.018], [-5.635, 3.811, 18.998], [-1.001, 1.495, 18.993], [-3.323, 8.47, 18.97], [1.328, 6.145, 18.978], [-3.308, 2.649, 18.961], [-7.979, 4.982, 19.03], [-0.979, 7.294, 18.947], [-5.64, 9.631, 19.0], [-3.308, 5.547, 19.874], [1.31, 3.251, 19.934], [-0.977, 10.198, 19.915], [3.631, 7.884, 19.961], [1.908, 10.191, 20.83], [-2.744, 12.518, 20.852], [-0.394, 5.56, 20.796], [-5.074, 7.902, 20.802], [0.756, 7.875, 20.829], [-3.909, 10.211, 20.835], [-1.568, 3.225, 20.804], [-6.236, 5.554, 20.827], [-2.165, 7.878, 21.606], [2.482, 5.553, 21.746], [-4.477, 3.236, 21.642], [0.174, 0.924, 21.791]]}}], "notes_on_the_results": {"notes": ["in cell 1 the two interfaces together are rich in the semiconductor's anions, as the search could choose among a face's endings and add atoms; a real contact with fewer to draw on could have another barrier", "at electron barriers under 0.12 eV the Fermi level is inside r²SCAN's own conduction band, whose electrons may hold the barrier up", "the search could add or remove atoms at the chemical potentials given, as if from a reservoir, and the interface energy includes what that gained; had the two crystals been their only source, with pure elements left over, the same cells would give 0.84 J/m², or less if those elements reacted in turn", "the calculated gap is 0.2 to 0.4 eV narrower than the measured one"]}, "run_times": ["structure search with the learned potential PET-MAD (166 atoms): 1,137 s on 16 vCPUs (AMD EPYC).", "r²SCAN relaxation in our DFT code (166 atoms): 145 s on 60 vCPUs (AMD EPYC).", "r²SCAN single point in our DFT code (166 atoms): 1,022 s on 60 vCPUs (AMD EPYC)."]}